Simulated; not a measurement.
{"material": "amorphous La₀.₇Er₀.₃O₁.₅ on Si", "family": "amorphous insulators on silicon, germanium and other cubic channels", "design": {"channel": "Si", "host": "La", "guest": "Er", "share": 0.3, "nitrogen": 0}, "what": "one cell of amorphous La₀.₇Er₀.₃O₁.₅", "formula": "Er11La25O54", "method": "Quenched from the melt with the learned potential PET-MAD, which also gave the vibrations, and relaxed with its cell in r²SCAN (our DFT code). The gap with vibrations is from one snapshot, so its difference from the gap at rest is noisy. A gap is at Γ. It passes over one filled level for every 20 anions, and up to as many empty ones that are spread over fewer than ten atoms. The optical permittivity is from r²SCAN in VASP.", "check_against_measurements": {"summary": "This method failed its check, against internal photoemission from one group on 12 channels and photoemission from seven groups on silicon. Between channels, a change in the insulator's conduction edge over the channel's valence edge was 0.68 eV off (root mean square), where 0.5 was allowed and predicting no change gives 0.70. A change of insulator was 0.69 eV off for electrons, against 0.64, and 0.87 for holes, against 0.92. Without silica, both were about twice as far off as predicting no change. Against internal photoemission, the conduction edges of insulators other than silica lay 0.5 eV too low on silicon, on average, and 0.5 eV too high on germanium. Barriers for holes were 0.7 eV too high on average, and Al₂O₃'s and HfO₂'s on silicon 0.9 to 2.3 eV too high. Nine of the alloy channels weren't compared, SiGe among them. The channel's gap, which the barrier for electrons subtracts, is unchecked, as are the density, the permittivity and the bonds.", "properties": {}}, "known_limit": "Where our DFT code holds a lanthanide's 4f shell in the core, it uses pslibrary's PAW files with an added f projector. That projector was set by agreement with VASP, so a repeat in VASP isn't wholly independent.", "caveats": ["The learned potential treated Er as Y. DFT has Er with its 4f shell in the core, so the edges leave out any 4f levels.", "By our own rule, a cell is partly crystallised if its cations' strongest Bragg peak is over half a perfect crystal's. Glassy ones have 0.15 to 0.4 of it, and some lie between.", "The hybrid's gaps of these glasses can miss those of real films by about 2 eV either way. Silica's is 9.9 eV against a measured 8.9 (Afanas'ev and Stesmans, 2000)."], "quench_ps": 14.1, "partly_crystallised": true, "density_g_cm3": 6.954, "optical_permittivity_zz": 4.176, "gap_ev": {"r2scan": 3.863, "hse06": 4.843, "dielectric_dependent_pbe0": 5.493, "dielectric_dependent_pbe0_with_vibrations": 5.212}, "cations": {"Er": {"anions_around": 6.0, "median_bond_angstrom": 2.252}, "La": {"anions_around": 6.4, "median_bond_angstrom": 2.467}}, "largest_force_left_ev_angstrom": 0.079, "structure_from_learned_potential": {"lattice_angstrom": [[11.457, 0.0, 0.0], [0.0, 11.457, 0.0], [0.0, 0.0, 11.457]], "sites_fractional": [["La", 0.4805, 0.8649, 0.414], ["Er", 0.0692, 0.1724, 0.6373], ["La", 0.1331, 0.2615, 0.322], ["O", 0.9545, 0.3303, 0.6583], ["O", 0.9597, 0.3827, 0.3652], ["O", 0.3464, 0.8732, 0.9999], ["O", 0.4151, 0.3696, 0.6534], ["O", 0.9483, 0.1122, 0.7923], ["Er", 0.4371, 0.4669, 0.4644], ["O", 0.4286, 0.5606, 0.2985], ["La", 0.2517, 0.6762, 0.3114], ["O", 0.2902, 0.6323, 0.0732], ["O", 0.5255, 0.0511, 0.1714], ["O", 0.017, 0.11, 0.4543], ["La", 0.1674, 0.9496, 0.4244], ["O", 0.1731, 0.4395, 0.2144], ["O", 0.6768, 0.8266, 0.9978], ["O", 0.918, 0.6021, 0.6217], ["O", 0.7243, 0.56, 0.8711], ["La", 0.8353, 0.0204, 0.4705], ["O", 0.2548, 0.3637, 0.9622], ["O", 0.3785, 0.3069, 0.3508], ["Er", 0.5824, 0.1419, 0.9951], ["La", 0.8326, 0.9639, 0.885], ["La", 0.3417, 0.6984, 0.6547], ["O", 0.7806, 0.0773, 0.0649], ["O", 0.619, 0.4022, 0.4023], ["La", 0.3494, 0.1941, 0.5523], ["O", 0.9506, 0.8671, 0.0219], ["Er", 0.6817, 0.4221, 0.0065], ["O", 0.561, 0.3168, 0.8892], ["La", 0.658, 0.5806, 0.2759], ["O", 0.6726, 0.0788, 0.8263], ["Er", 0.581, 0.0228, 0.6574], ["O", 0.5555, 0.5435, 0.0848], ["O", 0.6222, 0.2757, 0.1271], ["Er", 0.3344, 0.0131, 0.1322], ["O", 0.4344, 0.1262, 0.7206], ["O", 0.0077, 0.2165, 0.1457], ["La", 0.7955, 0.3403, 0.4874], ["O", 0.0587, 0.6115, 0.3593], ["La", 0.1498, 0.8007, 0.0167], ["O", 0.9856, 0.8566, 0.5076], ["O", 0.7724, 0.6602, 0.425], ["O", 0.1485, 0.5831, 0.7063], ["La", 0.3055, 0.9844, 0.8072], ["La", 0.0055, 0.0048, 0.1714], ["O", 0.4976, 0.0657, 0.4698], ["O", 0.3438, 0.879, 0.2747], ["O", 0.8605, 0.6604, 0.1916], ["La", 0.5574, 0.2048, 0.3162], ["La", 0.9035, 0.4848, 0.7846], ["O", 0.41, 0.6076, 0.839], ["La", 0.5609, 0.4815, 0.7452], ["O", 0.172, 0.2959, 0.5239], ["La", 0.7291, 0.7066, 0.6068], ["O", 0.2944, 0.8004, 0.4879], ["La", 0.6872, 0.9183, 0.1753], ["O", 0.0232, 0.6061, 0.9526], ["O", 0.7631, 0.1807, 0.3366], ["O", 0.8539, 0.9249, 0.2906], ["O", 0.1484, 0.0263, 0.0137], ["La", 0.2129, 0.5458, 0.8946], ["Er", 0.8193, 0.2435, 0.1652], ["La", 0.0838, 0.2106, 0.9475], ["O", 0.2745, 0.5628, 0.4902], ["Er", 0.7872, 0.2285, 0.7635], ["O", 0.1884, 0.8069, 0.8119], ["Er", 0.9837, 0.5003, 0.2169], ["Er", 0.3738, 0.2692, 0.8379], ["O", 0.2001, 0.193, 0.7861], ["O", 0.0949, 0.8315, 0.2423], ["La", 0.8371, 0.6924, 0.9948], ["O", 0.451, 0.8772, 0.7019], ["O", 0.5283, 0.6118, 0.583], ["O", 0.6817, 0.8922, 0.5495], ["O", 0.5864, 0.7724, 0.2653], ["O", 0.8073, 0.436, 0.1546], ["La", 0.3647, 0.4377, 0.1524], ["O", 0.2169, 0.0401, 0.6007], ["O", 0.1985, 0.0805, 0.262], ["O", 0.855, 0.7913, 0.7776], ["La", 0.0895, 0.4872, 0.53], ["La", 0.03, 0.7637, 0.6853], ["Er", 0.9288, 0.7511, 0.348], ["O", 0.7357, 0.157, 0.5912], ["O", 0.7331, 0.4021, 0.6797], ["O", 0.3939, 0.1266, 0.9691], ["O", 0.8464, 0.3272, 0.922], ["La", 0.4785, 0.7163, 0.0004]]}, "structure_after_r2scan": {"lattice_angstrom": [[11.092, 0.05, 0.114], [0.05, 11.875, 0.057], [0.114, 0.057, 11.198]], "sites_fractional": [["La", 0.4959, 0.8639, 0.401], ["Er", 0.065, 0.1837, 0.6282], ["La", 0.139, 0.263, 0.3074], ["O", 0.9553, 0.3387, 0.6368], ["O", 0.9527, 0.3762, 0.3375], ["O", 0.3336, 0.8846, 0.9987], ["O", 0.4213, 0.3481, 0.6559], ["O", 0.9296, 0.1193, 0.7712], ["Er", 0.4377, 0.4597, 0.4747], ["O", 0.4316, 0.5622, 0.3115], ["La", 0.2561, 0.6807, 0.3151], ["O", 0.2872, 0.6483, 0.0883], ["O", 0.5388, 0.0415, 0.1792], ["O", 0.0146, 0.1158, 0.4544], ["La", 0.1702, 0.9532, 0.4207], ["O", 0.177, 0.4346, 0.1989], ["O", 0.6722, 0.8269, 0.9722], ["O", 0.8963, 0.6017, 0.585], ["O", 0.7156, 0.5516, 0.8709], ["La", 0.8388, 0.0222, 0.4822], ["O", 0.3385, 0.4005, 0.9491], ["O", 0.3845, 0.307, 0.3509], ["Er", 0.5983, 0.1391, 0.0086], ["La", 0.8325, 0.9478, 0.8564], ["La", 0.3597, 0.707, 0.6509], ["O", 0.7955, 0.0887, 0.0685], ["O", 0.6207, 0.4095, 0.3966], ["La", 0.3539, 0.1866, 0.5592], ["O", 0.919, 0.8598, 0.0368], ["Er", 0.6874, 0.4148, 0.0071], ["O", 0.5869, 0.2928, 0.8846], ["La", 0.6525, 0.5907, 0.2809], ["O", 0.6668, 0.071, 0.8366], ["Er", 0.5877, 0.0166, 0.6616], ["O", 0.5651, 0.5391, 0.0889], ["O", 0.6311, 0.277, 0.1333], ["Er", 0.3466, 0.0106, 0.1361], ["O", 0.4258, 0.0992, 0.7328], ["O", 0.0114, 0.2144, 0.1385], ["La", 0.7906, 0.3377, 0.4898], ["O", 0.0569, 0.6142, 0.354], ["La", 0.134, 0.7949, 0.0281], ["O", 0.9956, 0.8584, 0.5017], ["O", 0.7185, 0.7493, 0.4255], ["O", 0.1049, 0.5542, 0.7287], ["La", 0.2612, 0.9942, 0.8198], ["La", 0.996, 0.0126, 0.1623], ["O", 0.5108, 0.0513, 0.4715], ["O", 0.3427, 0.8811, 0.2747], ["O", 0.8451, 0.662, 0.2099], ["La", 0.5619, 0.1974, 0.3207], ["La", 0.8912, 0.4862, 0.7637], ["O", 0.407, 0.6268, 0.8412], ["La", 0.543, 0.4761, 0.7657], ["O", 0.1783, 0.2949, 0.5158], ["La", 0.71, 0.7246, 0.6231], ["O", 0.2935, 0.8033, 0.4867], ["La", 0.7066, 0.9065, 0.1568], ["O", 0.0313, 0.6051, 0.0148], ["O", 0.7675, 0.1847, 0.3443], ["O", 0.8532, 0.9304, 0.298], ["O", 0.1081, 0.019, 0.9745], ["La", 0.2169, 0.5483, 0.9073], ["Er", 0.8317, 0.2646, 0.1852], ["La", 0.0312, 0.2086, 0.9296], ["O", 0.2754, 0.5654, 0.5093], ["Er", 0.7539, 0.2287, 0.7689], ["O", 0.1859, 0.8009, 0.8007], ["Er", 0.9927, 0.5156, 0.2016], ["Er", 0.3819, 0.2531, 0.8465], ["O", 0.1941, 0.2072, 0.7934], ["O", 0.0887, 0.8329, 0.2408], ["La", 0.828, 0.68, 0.996], ["O", 0.5182, 0.8409, 0.6242], ["O", 0.5278, 0.5874, 0.5932], ["O", 0.7585, 0.9176, 0.6528], ["O", 0.5696, 0.7659, 0.2115], ["O", 0.8204, 0.444, 0.1357], ["La", 0.384, 0.4361, 0.1583], ["O", 0.2081, 0.0472, 0.6071], ["O", 0.2015, 0.0808, 0.2498], ["O", 0.8792, 0.7494, 0.7977], ["La", 0.0879, 0.4807, 0.5218], ["La", 0.0357, 0.743, 0.6691], ["Er", 0.9248, 0.7593, 0.3508], ["O", 0.7134, 0.1601, 0.5939], ["O", 0.7195, 0.3955, 0.6814], ["O", 0.3983, 0.134, 0.9911], ["O", 0.8534, 0.3269, 0.9081], ["La", 0.4766, 0.7266, 0.019]]}, "run_times": ["r²SCAN and HSE06 on the channel's crystal in our DFT code (8 atoms): 26 s on 16 vCPUs (Intel Xeon).", "melt, quench and vibrations of the glass with PET-MAD, 6 runs (90 atoms): 1,551 to 2,397 s each on 4 vCPUs (AMD EPYC).", "r²SCAN relaxation of the glass in our DFT code, 6 runs (90 atoms): 178 to 2,079 s each on 16 vCPUs (AMD EPYC, Intel Xeon).", "levels of the glass in our DFT code, once with HSE06 and twice with dielectric-dependent PBE0, 6 runs (90 atoms): 244 to 489 s each on 16 vCPUs (AMD EPYC, Intel Xeon).", "melt and quench of the insulator on the channel with PET-MAD, 10 runs (204 atoms): 689 to 1,057 s each on 16 vCPUs (AMD EPYC, Intel Xeon).", "r²SCAN relaxation of the stack in our DFT code, 10 runs (204 atoms): 182 to 595 s each on 16 vCPUs (AMD EPYC, Intel Xeon)."]}